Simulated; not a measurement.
{"property": "core-level binding energies and their shifts (XPS)", "surface": "α-cristobalite SiO₂(101) with 4.9 single silanols per nm²", "species": "What this step leaves on the surface.", "step": "Co-reactant's ligand exchange, on α-cristobalite SiO₂(101) with 4.9 single silanols per nm²: first HfCp(NMe₂)₃ binds at O–H and loses NMe₂ as HNMe₂; and in this step MeOH replaces the grafted group's NMe₂ with OMe, releasing HNMe₂", "equation": "O–Hf(C₅H₅)(NMe₂)₂* + MeOH → O–Hf(C₅H₅)(NMe₂)(OMe)* + HNMe₂", "notation": "A star marks what is bound to the surface. The atoms before a grafted atom count the surface's hydrogens that its ligands have taken, and it may be bonded to more. Cp is cyclopentadienyl and NMe₂ is dimethylamido.", "molecules": ["HfCp(NMe₂)₃, (cyclopentadienyl)tris(dimethylamido)hafnium", "MeOH, methanol", "HNMe₂, dimethylamine"], "structure_from": "r²SCAN+rVV10 in our DFT code relaxed it, after a search with a learned potential. In that functional the step's energy is -0.75 eV, where a negative one is downhill. That doesn't show that the step occurs, and the product may have lower forms.", "series": ["Core levels after a step on α-cristobalite SiO₂(101) with 4.9 single silanols per nm²: first M(C₅H₅)(NMe₂)₃ binds at O–H and loses NMe₂ as HNMe₂; and in this step MeOH replaces the grafted group's NMe₂ with OMe, releasing HNMe₂, changing the central atom M", "Core levels after a step on α-cristobalite SiO₂(101) with 4.9 single silanols per nm²: first a precursor of Hf binds at O–H and loses NMe₂ as HNMe₂; and in this step MeOH replaces the grafted group's NMe₂ with OMe, releasing HNMe₂, changing the rest of the precursor", "Core levels after a step on α-cristobalite SiO₂(101) with 4.9 single silanols per nm²: first HfCp(NMe₂)₃ binds at O–H and loses NMe₂ as HNMe₂; and in this step HY replaces the grafted group's NMe₂ with Y, releasing HNMe₂, changing the molecule HY"], "slab": "The slab was cut from the bulk crystal, with two sheets of tetrahedra. Its lowest layers are held at the bulk's places, and their cut bonds are capped with H. Its top was annealed with the learned potential PET-MAD-S 1.6, and r²SCAN+rVV10 then chose among several forms. Here its cell has 65 O, 32 Si, 29 H, Hf, 8 C and N in all, on 1.63 nm², which makes 0.61 of the added species per nm².", "definition": "A binding energy is the energy that takes one electron out of that atom's core shell, with the other electrons relaxed and the nuclei held, as in the main line of an X-ray photoelectron spectrum (XPS). It counts from the clean face's vacuum level, with the substrate's own lines held where they are on the clean face, as spectra are aligned in practice. A measured spectrum counts from the sample's Fermi level, and so lies several eV lower, so it's the distances between the lines here, the substrate's included, that compare with one. A shift is this line less the other, so that a positive one is a higher binding energy. Its initial-state part is the change in the depth of the shell's Kohn–Sham level without a hole, and its final-state part is the rest, which is negative where the hole is better screened. Satellites, multiplets and vibrations are left out.", "method": "Plane-wave PAW DFT in VASP 6.6.1, in r²SCAN, HSE06 and PBEsol, all on that one structure, with a cutoff of 450 eV, real-space projectors, Gaussian smearing of 0.05 eV, the Γ point, and the Coulomb kernel cut off across the vacuum. The PAW files are O, Si_GW, H, Hf_sv_GW, C and N_GW. Each energy is the difference of two self-consistent total energies, with and without the hole (ΔSCF). The hole is spherical and has no spin, and the rest of the core is frozen. The runs have no spin. The electron leaves the slab. Our own classical correction turns the thin slab, with a hole in every cell, into a thick solid with one hole. It treats the hole as a charge in a layered dielectric (after Komsa and Pasquarello, Phys. Rev. Lett. 110, 095505, 2013), whose permittivity is the slab's own answer to a field in r²SCAN. With a hole the bands' fillings are held, with few or no empty bands, so VASP's warnings of too few bands and of their order are expected. The energy is minimised until a step gains under 3 meV, or for at most 16 steps (twice, if those still gain over 30), in PBEsol from the ground state's orbitals, and then in each other functional from the last one's. That aims at the state which grows out of the ground state, though where the hole pulls an empty level down, electrons can drift into it. Charges are Bader's, from critic2, and count the hole's own. They're only a rough guide to a shift, since a hole makes its atom's basin swell, and the border between two atoms of one element moves easily. So a species' gain of Bader electrons overstates what the hole draws from the slab, most of all where its atom is bonded to the surface. A bond here is a distance within about 0.4 Å of the sum of two covalent radii.", "scale": "The calculation gives only differences, so each functional is made to match one measured line of each element, which no shift depends on: Hf 4f7/2 at 14.2 eV from the Fermi level in hafnium (as given by the X-Ray Data Booklet), with HSE06 made to match r²SCAN on HfCl4 gas instead; O 1s at 539.9 eV in H2O gas (as given by Ozaki et al., 2016); N 1s at 405.52 eV in NH3 gas (as given by Jana and Herbert, 2023); C 1s at 290.84 eV in CH4 gas (as given by Wang and Chong, 2025); Si 2p3/2 at 107.1 eV in SiH4 gas (our estimate from the 107.3 eV that Ozaki et al., 2016 give for Si 2p, which we take for the doublet's centre). ", "known_errors": "Our lab check was on OH, water and small molecules on oxides, half of them on TiO₂. r²SCAN missed 14 measured shifts between two lines of one element in one sample by 0.30 eV on average, or 11% of their mean size (HSE06 by 0.31 eV and PBEsol by 0.29 eV), and by 1.1 at most, and had the right sign in 14 of the 14 of 0.2 eV or more. It missed 4 distances between lines of unlike elements by 0.34 eV on average, or 0.16% (HSE06 by 0.26 eV and PBEsol by 0.53 eV), and by 0.5 at most. That met our own marks. It had no case like this one, with such a species on this sort of substrate, so these values' errors may be larger. A transition metal's own line in a compound is less sure: r²SCAN missed 6 measured shifts of Ti, Cr, Fe and Co between gases by 0.45 eV on average, or 18% (HSE06 by 0.30 eV). The scale of Hf is set in a metallic crystal, and carries over to other materials less well. On such scales r²SCAN's binding energies of gases were off from measurements by -0.1 to +0.1 eV for Sn, -1.2 to -0.3 eV for Ti, -1.1 to -0.3 eV for Cr, +0.3 to +0.4 eV for Fe and +0.2 to +0.9 eV for Co (at most 0.3%), and no other element was tested. A distance between such a line and another element's has that error too, and shifts between like compounds should be surer. On the molecules by which we chose the PAW files, r²SCAN's shifts differed on average from those of all-electron PySCF, whose whole core relaxes, by 0.04 eV for Hf (2%; 3 molecules; 0.25 eV in the final-state part alone), 0.03 eV for O (2%; 8 molecules; 0.05 eV in the final-state part alone), 0.04 eV for N (1%; 8 molecules; 0.02 eV in the final-state part alone), 0.05 eV for C (1%; 10 molecules; 0.03 eV in the final-state part alone) and 0.18 eV for Si (7%; 6 molecules; 0.11 eV in the final-state part alone). In tests on a few insulators and semiconductors, a line moved by 0.03 eV on average and 0.16 at most with the holes twice as far apart, at the same coverage (21 holes, in PBEsol); by 0.03 eV on average and 0.10 at most with a thicker slab (9 holes, in PBEsol); by 0.01 eV on average and 0.08 at most with a finer k-mesh (15 holes, in PBEsol); by 0.03 eV on average and 0.13 at most with a cutoff of 600 eV and exact projectors (9 holes, in r²SCAN). Between our thin slabs of one compound, the distance of the substrate's own lines from each other varies by up to about 0.4 eV (0.7 in SrTiO₃). No shift of a surface species from a free molecule was checked against measurements, and such a one also has the error of the face's vacuum level. The lines are for this coverage, and include the field of the species in the other cells. In three PBEsol tests outside metals, a quarter of the coverage moved a line by 0.14 to 0.37 eV, or 14 to 27% of the species' change to the vacuum level. A line also depends on its structure: bonds 0.02 Å shorter moved one molecule's Hf 4f by 0.22 eV.", "substrate": {"about": "Its own lines are of a hole on one atom near the clean slab's middle, which is only 4 Å under its outermost atoms, moved by their initial-state shifts to the mean of that element's atoms there.", "binding_energy_eV": {"Si 2p3/2": {"r²SCAN": 108.64, "HSE06": 108.69, "PBEsol": 108.4}, "O 1s": {"r²SCAN": 537.97, "HSE06": 537.95, "PBEsol": 537.94}}, "electronic_permittivity_in_the_slab's_middle_in_r²SCAN": 2.2, "change_of_the_vacuum_level_from_the_clean_face's_in_r²SCAN_eV": -0.58}, "lines": [{"line": "Hf 4f7/2", "atom": "Hf1", "which_is": "Hf in C8H14HfNO, bonded to O, N and 5 C, and to O of the surface", "atoms_like_it_with_itself": 1, "bond_lengths_ang": {"O": [1.95], "N": [2.02], "C": [2.49, 2.49, 2.51, 2.53, 2.54], "surface O": [1.96]}, "height_over_the_clean_face's_outermost_heavy_atom_ang": 1.6, "binding_energy_eV": {"r²SCAN": 21.55, "HSE06": 21.51, "PBEsol": 21.23}, "shifts": [{"from": "free HfCp(NMe2)3's Hf bonded to 3 N and 5 C", "eV": {"r²SCAN": 1.1, "HSE06": 1.12, "PBEsol": 1.06}, "initial-state_part_in_r²SCAN_eV": 1.37, "final-state_part_in_r²SCAN_eV": -0.27}], "in_r²SCAN": {"bader_charge_without_and_with_the_hole_e": [2.4, 2.43], "species'_gain_of_bader_electrons_with_the_hole": 0.19, "correction_for_the_hole's_images_already_included_eV": 2.26}}, {"line": "O 1s", "atom": "O2", "which_is": "O in C8H14HfNO, bonded to C and Hf", "atoms_like_it_with_itself": 1, "bond_lengths_ang": {"C": [1.41], "Hf": [1.95]}, "hydrogen_bonds": ["accepted from O, 1.68 Å from the H"], "height_over_the_clean_face's_outermost_heavy_atom_ang": 1.6, "binding_energy_eV": {"r²SCAN": 537.28, "HSE06": 537.25, "PBEsol": 537.41}, "shifts": [{"from": "the substrate's own line", "eV": {"r²SCAN": -0.69, "HSE06": -0.71, "PBEsol": -0.53}, "initial-state_part_in_r²SCAN_eV": -0.08, "final-state_part_in_r²SCAN_eV": -0.61}, {"from": "free MeOH's O bonded to H and C", "eV": {"r²SCAN": -1.82, "HSE06": -1.85, "PBEsol": -1.77}, "initial-state_part_in_r²SCAN_eV": 0.6, "final-state_part_in_r²SCAN_eV": -2.42}], "in_r²SCAN": {"bader_charge_without_and_with_the_hole_e": [-1.21, -0.7], "species'_gain_of_bader_electrons_with_the_hole": 0.12, "correction_for_the_hole's_images_already_included_eV": 2.23}}, {"line": "N 1s", "atom": "N3", "which_is": "N in C8H14HfNO, bonded to 2 C and Hf", "atoms_like_it_with_itself": 1, "bond_lengths_ang": {"C": [1.45, 1.45], "Hf": [2.02]}, "height_over_the_clean_face's_outermost_heavy_atom_ang": 2.0, "binding_energy_eV": {"r²SCAN": 403.2, "HSE06": 403.22, "PBEsol": 403.36}, "shifts": [{"from": "free HfCp(NMe2)3's N bonded to 2 C and Hf (the mean of 3 such atoms, at 402.88 eV in r²SCAN, which lie from 402.71 to 402.98)", "eV": {"r²SCAN": 0.32, "HSE06": 0.34, "PBEsol": 0.28}, "initial-state_part_in_r²SCAN_eV": 0.8, "final-state_part_in_r²SCAN_eV": -0.48}], "in_r²SCAN": {"bader_charge_without_and_with_the_hole_e": [-1.29, -1.2], "species'_gain_of_bader_electrons_with_the_hole": 0.1, "correction_for_the_hole's_images_already_included_eV": 2.27}}, {"line": "C 1s", "atom": "C4", "which_is": "C in C8H14HfNO, bonded to 3 H and N", "atoms_like_it_with_itself": 2, "bond_lengths_ang": {"H": [1.09, 1.1, 1.1], "N": [1.45]}, "height_over_the_clean_face's_outermost_heavy_atom_ang": 1.7, "binding_energy_eV": {"r²SCAN": 290.89, "HSE06": 290.91, "PBEsol": 290.84}, "shifts": [{"from": "free HfCp(NMe2)3's C bonded to 3 H and N", "eV": {"r²SCAN": 0.14, "HSE06": 0.15, "PBEsol": 0.11}, "initial-state_part_in_r²SCAN_eV": 0.67, "final-state_part_in_r²SCAN_eV": -0.53}], "in_r²SCAN": {"bader_charge_without_and_with_the_hole_e": [0.38, -0.74], "species'_gain_of_bader_electrons_with_the_hole": 0.07, "correction_for_the_hole's_images_already_included_eV": 2.25}}, {"line": "C 1s", "atom": "C5", "which_is": "C in C8H14HfNO, bonded to 3 H and O", "atoms_like_it_with_itself": 1, "bond_lengths_ang": {"H": [1.09, 1.09, 1.09], "O": [1.41]}, "height_over_the_clean_face's_outermost_heavy_atom_ang": 1.8, "binding_energy_eV": {"r²SCAN": 291.98, "HSE06": 292.0, "PBEsol": 291.9}, "shifts": [{"from": "free MeOH's C bonded to 3 H and O", "eV": {"r²SCAN": -0.52, "HSE06": -0.52, "PBEsol": -0.58}, "initial-state_part_in_r²SCAN_eV": 0.7, "final-state_part_in_r²SCAN_eV": -1.22}], "in_r²SCAN": {"bader_charge_without_and_with_the_hole_e": [0.56, -0.55], "species'_gain_of_bader_electrons_with_the_hole": 0.08, "correction_for_the_hole's_images_already_included_eV": 2.25}}, {"line": "C 1s", "atom": "C6", "which_is": "C in C8H14HfNO, bonded to H, 2 C and Hf", "atoms_like_it_with_itself": 5, "bond_lengths_ang": {"H": [1.08], "C": [1.42, 1.42], "Hf": [2.49]}, "height_over_the_clean_face's_outermost_heavy_atom_ang": 2.4, "binding_energy_eV": {"r²SCAN": 290.24, "HSE06": 290.35, "PBEsol": 290.28}, "shifts": [{"from": "free HfCp(NMe2)3's C bonded to H, 2 C and Hf", "eV": {"r²SCAN": 0.31, "HSE06": 0.32, "PBEsol": 0.3}, "initial-state_part_in_r²SCAN_eV": 0.75, "final-state_part_in_r²SCAN_eV": -0.44}], "in_r²SCAN": {"bader_charge_without_and_with_the_hole_e": [-0.27, -1.28], "species'_gain_of_bader_electrons_with_the_hole": 0.08, "range_of_the_like_atoms'_initial-state_shifts_from_this_one_eV": [-0.06, 0.07], "correction_for_the_hole's_images_already_included_eV": 2.31}}, {"line": "O 1s", "atom": "O7", "which_is": "surface O bonded to Si, and to Hf of the species", "atoms_like_it_with_itself": 1, "bond_lengths_ang": {"Si": [1.59], "species Hf": [1.96]}, "height_over_the_clean_face's_outermost_heavy_atom_ang": -0.3, "binding_energy_eV": {"r²SCAN": 536.55, "HSE06": 536.52, "PBEsol": 536.59}, "shifts": [{"from": "the substrate's own line", "eV": {"r²SCAN": -1.42, "HSE06": -1.43, "PBEsol": -1.36}, "initial-state_part_in_r²SCAN_eV": -0.74, "final-state_part_in_r²SCAN_eV": -0.68}], "in_r²SCAN": {"bader_charge_without_and_with_the_hole_e": [-1.48, -0.84], "correction_for_the_hole's_images_already_included_eV": 2.12}}], "agreement_of_the_functionals": {"shifts_whose_sign_they_agree_on": 8, "shifts_whose_sign_they_disagree_on": 0, "their_mean_span": "0.07 eV, or 9% of the shifts' mean size"}, "clean_face's_top_atoms'_binding_energies_in_r²SCAN_eV": ["O bonded to H and Si, 0.3 Å deep: 538.52", "O bonded to 2 Si, 1.3 Å deep: 538.13", "O bonded to 2 Si, 1.9 Å deep: 538.04", "O bonded to 2 Si, 2.9 Å deep: 537.98"], "structure": {"about": "In Å, with z along the outward normal. The atoms with lines are numbered, and the rest of the species and the slab's nearest atoms follow.", "cell_ang": [[12.857, 0.0, 0.0], [-2.052, 12.692, 0.0], [0.0, 0.0, 23.0]], "atoms": ["Hf1 0.00 0.00 0.00", "O2 1.02 1.66 0.02", "N3 -1.86 0.69 0.41", "C4 -2.99 -0.17 0.14", "C5 2.24 2.34 0.25", "C6 -0.04 -2.33 0.87", "O7 -0.21 -0.52 -1.88", "C 1.28 -2.15 0.39", "C 1.91 -1.18 1.19", "C 0.98 -0.76 2.18", "C -0.22 -1.48 1.99", "H 1.71 -2.66 -0.47", "H 2.91 -0.80 1.06", "H 1.16 -0.01 2.94", "H -1.12 -1.38 2.58", "H -0.78 -3.01 0.46", "C -2.19 1.77 1.32", "H -3.80 0.39 -0.35", "H -2.71 -0.98 -0.54", "H -3.40 -0.62 1.06", "H -1.34 2.43 1.47", "H -2.51 1.40 2.31", "H -3.02 2.37 0.92", "H 3.05 1.63 0.40", "H 2.48 2.97 -0.61", "H 2.14 2.98 1.13", "Si -0.29 -1.11 -3.36", "H 0.07 2.67 -0.94", "H -2.73 2.63 -1.52", "H 3.42 -1.16 -1.56", "O 3.68 -3.51 -1.91", "O 0.27 -0.01 -4.41", "O 0.59 -2.46 -3.47", "O -1.80 -1.55 -3.75", "O -0.55 3.21 -1.48", "O 3.44 -0.20 -1.53", "O -3.64 2.71 -1.86", "O -4.29 -1.66 -2.89", "O 2.27 1.39 -3.31", "O 1.13 4.77 -2.87", "H 4.58 -3.52 -1.56", "O -3.11 0.67 -3.48", "Si -3.26 -0.89 -3.88", "Si 1.08 1.39 -4.41", "Si -3.90 2.07 -3.33", "Si 3.61 0.55 -2.97", "O 4.86 1.57 -2.89"]}, "run_times": ["the ground state of a slab in VASP, in PBEsol and then r²SCAN and then HSE06, with its answer to a field (136 atoms): 2,499 s on 16 vCPUs (AMD EPYC).", "a core hole of a slab in VASP, in PBEsol and then r²SCAN and then HSE06, 7 runs (136 atoms): 626 to 1,114 s each on 16 vCPUs (AMD EPYC)."]}